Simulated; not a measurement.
{"formula": "Zn4BeS5", "space_group": "I-4m2", "property": "point defect", "of": {"defect": "Al on Zn's site", "site": ["Zn", "4e", 0, 0, 0.1981]}, "method": {"name": "DD-RSH-CAM supercell at one k-point, with the atoms held where r²SCAN left them after a search in PBEsol, and corrected for its size", "program": "VASP 6.6.1, with our DFT code for the band gap and the permittivities, and pydefect 0.10.1 for the correction", "known_error": "Seventeen donors' levels were 0.19 eV from measured ones on average, but the six deeper than 0.1 eV were 0.4 off and the worst 1.7."}, "notes": ["Only the nearest neighbours are listed, so longer bonds may be left out.", "The remaining notes are on the crystal's structure and ground state.", "The gap in r²SCAN is typically 20 to 30% too narrow, by our tests."], "values": {"host_band_gap_eV": 4.46, "stable_charges": [1, -1], "transition_levels": [{"charges": "+1/-1", "above_valence_band_eV": 4.23, "below_conduction_band_eV": 0.24}]}, "structure": {"cell": {"a": 3.726, "c": 26.625}, "sites": [["Zn", "4e", 0, 0, 0.1981], ["Zn", "4e", 0, 0, 0.4057], ["Be", "2a", 0, 0, 0], ["S", "2c", 0, 0.5, 0.25], ["S", "4f", 0, 0.5, 0.042], ["S", "4f", 0, 0.5, 0.6462]], "relaxed_in": "r²SCAN", "starting_structure": "a calculated one, made by putting other elements into a structure from the Materials Project or the Crystallography Open Database and relaxing it with the learned potential PET-OMat"}, "ground_state": {"method": "r²SCAN", "program": "our DFT code", "energy_above_hull_meV_per_atom": 22, "magnetic_order": "none"}, "notes_on_the_results": {"notes": ["Charges from +1 to −1 were calculated, in a supercell of 90 atoms whose images lie 11.2 Å apart. There, at one mean-value k-point, away from Γ, VASP relaxed ten defect structures with PBEsol, and then, with r²SCAN, the best at each charge that the defect held. A relaxation stops, often at its first step in the second functional, once it is predicted to gain under 4 meV more in the first or 8 meV in the second, and that gain is counted. One that runs out of steps may have up to 50 meV left. The size correction (after Kumagai and Oba) uses a static permittivity of 8.2 to 8.5 by axis. Of two sites it is on the one that is lowest at a charge of +1, by 0.03 eV in PBEsol. Its other charges were started only there, and on another site its levels may differ.", "VASP then ran DD-RSH-CAM on two of the defect's structures and on the perfect cell, with the atoms held. Those are the states that were stable in r²SCAN or might become so, and the hybrid hasn't tested any other charge. The valence-band top is the perfect cell's highest level, moved by r²SCAN's step from its k-point to the true top, and the gap of 4.5 eV is DD-RSH-CAM's by our DFT code. DD-RSH-CAM's share of exact exchange falls from 100% at short range to 19% at long range, which is the inverse of the crystal's electronic permittivity, and is half way between at 0.4 Å.", "As the Fermi level rises through the gap, the defect's charge goes from +1 to −1. (+1/−1) lies 4.23 eV above the valence-band top and 0.24 eV below the conduction-band bottom. It takes more than one electron at once (negative U), and there the charge 0 lies 0.19 eV higher by a hydrogen-like estimate.", "Counting from the valence-band top, the study from r²SCAN's energies, in HSE06's gap of 3.8 eV, has (+1/−1) at 3.61 eV. That puts (+1/−1) 0.14 eV below HSE06's conduction-band bottom.", "At a charge of +1, it has 4 S at 2.26 Å, where Zn had 4 S at 2.32 Å. At a charge of −1, it has 4 S at 2.33 to 2.55 Å and 1 Zn at 2.40 Å, where Zn had 4 S at 2.32 Å, and lies 0.5 Å off the site, and one Zn atom has moved 1.2 Å towards the defect's site."]}, "run_times": {"this_property": ["Our DFT code, r²SCAN DFPT permittivity and Born charges with their ground state (10 atoms, 49 k-points, further k-points of its own for the field's response): 43 s on 4 vCPUs (AMD EPYC).", "Our DFT code, RPA@r²SCAN dielectric matrix at one q-point with its ground state (10 atoms, 9 k-points, 771 empty bands, 150 eV screening cutoff): 24 s on 16 vCPUs (AMD EPYC).", "Our DFT code, DD-RSH-CAM single point (10 atoms, 25 k-points): 17 s on 16 vCPUs (AMD EPYC).", "Our DFT code, DD-RSH-CAM's screened stand-in single point with band energies (10 atoms, 25 k-points, bands at 3 k-points): 89 s on 16 vCPUs (AMD EPYC).", "Our DFT code, r²SCAN single point (10 atoms, 49 k-points): 4 s on 4 vCPUs (Intel Xeon 6975P-C).", "Our DFT code, HSE06 single point with band energies (10 atoms, 25 k-points, bands at 3 k-points): 27 s on 16 vCPUs (AMD EPYC).", "Our DFT code, r²SCAN single point with band energies (10 atoms, 144 k-points, bands at 4 k-points): 11 s on 4 vCPUs (AMD EPYC).", "Our DFT code, r²SCAN DFPT Γ-point phonons, permittivity and Born charges with their ground state (10 atoms, 49 k-points, further k-points of its own for the field's response): 24 s on 16 vCPUs (AMD EPYC).", "pydefect, finite-size charge corrections, 14 runs: 2 to 5 s each on 4 vCPUs (AMD EPYC), summing to 41 s.", "Its runs, timed or not, include those on the perfect crystal, and the semilocal search for the defect's structures."]}}